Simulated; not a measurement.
{"formula": "Au2InSn", "space_group": "Pm", "property": "plasma frequency and Fermi velocity", "method": {"name": "r²SCAN", "program": "The DFT code and BoltzTraP2 26.3.1", "known_error": "In our tests on 28 metals, its plasma frequencies missed the measured ones by 13% in the median and were mostly too high, most of all in the magnets Fe and FeSn, at 1.7 and 2.6 times the measured."}, "notes": ["BoltzTraP2 interpolated the bands from 1763 irreducible k-points. The sums over the Fermi surface are at 300 K, without spin–orbit coupling. The plasma frequency is Drude's, unscreened. All electrons are taken to have one mean free path λ, which isn't calculated. Correlations that make electrons heavier are left out."], "caution": "The crystal's structure or ground state is in some doubt; see the notes after the results.", "structure": {"cell": {"a": 4.165, "b": 3.869, "c": 5.579, "beta": 104.6}, "sites": [["Au", "1a", 0, 0, 0], ["Au", "1b", 0.3319, 0.5, 0.3789], ["In", "1a", 0.8507, 0, 0.4803], ["Sn", "1b", 0.4848, 0.5, 0.8975]], "relaxed_in": "r²SCAN", "starting_structure": "a calculated one from the Alexandria database"}, "values": {"plasma_frequency_eV": 7.61, "rms_fermi_velocity_1e5_m_per_s": 12.1, "resistivity_times_mean_free_path_1e-16_ohm_m2": 10.8, "lowest_plasma_frequency_eV": 6.96, "highest_plasma_frequency_eV": 8.26, "resistivity_times_mean_free_path_along_best_axis_1e-16_ohm_m2": 9.39, "resistivity_times_mean_free_path_along_worst_axis_1e-16_ohm_m2": 12.6}, "ground_state": {"method": "r²SCAN", "program": "dft", "energy_above_hull_meV_per_atom": 29, "magnetic_order": "none"}, "notes_on_the_results": {"notes": ["The plasma frequency is 8.26 eV at 18° from [10−1], 7.56 along b and 6.96 along [101], with a root mean square of 7.61. On their own k-mesh, these sums have 0.33 states per eV and atom at the Fermi level.", "The resistivity times λ is 9.39 × 10⁻¹⁶ Ω m² at 20° from a, 10.8 along b and 12.6 at 7° from [101], with a harmonic mean of 10.8.", "The remaining notes are on the crystal's structure and ground state.", "The crystal's relaxation moved far from the starting structure.", "The crystal lies 29 meV per atom above another structure of this formula, one from Alexandria in space group P2_1/m."]}, "run_times": {"this_property": ["r²SCAN single point with band energies, 3 runs (4 atoms, 490 k-points): from 33 s (bands at 242 k-points) to 59 s (bands at 320 k-points) on 4 vCPUs (Intel Xeon), summing to 2.4 min.", "r²SCAN single point with band energies, 2 runs (4 atoms, 490 k-points): 18 s (bands at 630 k-points) and 31 s (bands at 1,763 k-points) on 16 vCPUs (Intel Xeon).", "BoltzTraP2, band interpolation and Boltzmann transport, 3 runs (4 atoms): from 13 s (4 bands, 242 irreducible k-points) to 23 s (5 bands, 1,763 irreducible k-points) on 4 vCPUs (AMD EPYC), summing to 50 s.", "Together these used 26 vCPU-minutes."]}}